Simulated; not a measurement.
{"formula": "Tl2CS3", "space_group": "C2/c", "property": "electric field gradients and quadrupole couplings", "method": {"name": "r²SCAN+rVV10", "program": "dft", "known_error": "In our tests on 74 crystals, 83 quadrupole couplings of various elements lay typically 10% from the measured ones, and within 25% four times in five, though small ones can be far off."}, "notes": ["The gradients are for atoms at rest. Vzz is the tensor's principal value of largest size. A coupling is the size of eQVzz/h, for the isotope's tabulated quadrupole moment Q (Stone, IAEA, INDC(NDS)-0833, 2021). A site's number counts its element's sites in the structure's order.", "Spin–orbit coupling is left out, which can move the gradients at and beside Tl. In our tests it moved some heavy elements' by next to nothing, and Bi's in Bi₂Se₃ by over half.", "We haven't compared a gradient at Tl with measurement, so the known error doesn't cover it.", "The remaining notes are on the crystal's structure and ground state.", "The gap in r²SCAN+rVV10 is typically 20 to 30% too narrow, by our tests."], "caution": "Some of these results are doubtful; see the notes after them.", "structure": {"cell": {"a": 11.365, "b": 6.227, "c": 9.114, "beta": 118.24}, "sites": [["Tl", "8f", 0.1614, 0.1761, 0.13], ["C", "4e", 0, 0.5456, 0.25], ["S", "4e", 0, 0.8219, 0.25], ["S", "8f", 0.1127, 0.4064, 0.4213]], "relaxed_in": "r²SCAN+rVV10", "starting_structure": "a calculated one from the Materials Project"}, "values": {"sites": {"Tl": {"Vzz_1e21_V_per_m2": -10.2, "asymmetry": 0.7}, "C": {"Vzz_1e21_V_per_m2": 2.53, "asymmetry": 0.08}, "S1": {"Vzz_1e21_V_per_m2": 15.7, "asymmetry": 0.75, "Vzz_axis": "along b (towards a neighbouring C)", "isotope": "33S", "quadrupole_coupling_size_MHz": 26.4, "highest_NQR_line_MHz": 14.4}, "S2": {"Vzz_1e21_V_per_m2": 15.6, "asymmetry": 0.86, "Vzz_axis": "towards a neighbouring C", "isotope": "33S", "quadrupole_coupling_size_MHz": 26.1, "highest_NQR_line_MHz": 14.6}}}, "ground_state": {"method": "r²SCAN+rVV10", "program": "dft", "energy_above_hull_meV_per_atom": 90, "magnetic_order": "none"}, "notes_on_the_results": {"notes": ["By Löwdin's projections, S1's p orbital along the axis of Vzz holds 1.08 electrons, and the two across it 1.60 each on average; S2's p orbital along the axis of Vzz holds 1.09 electrons, and the two across it 1.60 each on average. These counts move charge from anions to cations, so they compare only between sites with like neighbours, and to about 0.03 electron. In our tests such counts followed large changes of a gradient, but not always those of about 10%.", "Where the asymmetry is near 1, Vzz's sign and axis say little."]}, "run_times": {"this_property": ["r²SCAN+rVV10 single point with electric field gradients (12 atoms, 144 k-points): 8 s on 16 vCPUs (AMD EPYC).", "r²SCAN+rVV10 single point (12 atoms, 144 k-points): 10 s on 16 vCPUs (AMD EPYC).", "Together these used 4.8 vCPU-minutes."]}}